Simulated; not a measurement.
{"formula": "Zr2Cr3Fe", "space_group": "Amm2", "property": "band gap", "method": {"name": "HSE06, without phonons or spin–orbit coupling", "program": "dft", "known_error": "In our tests HSE06 closed several narrow gaps, of up to 0.3 eV, and an optical one of 0.75 eV. A zero can also be false where the real crystal has a lower symmetry."}, "notes": ["The remaining notes are on the crystal's structure and ground state.", "r²SCAN puts the magnetic metals Cr, Fe and Co too low in energy beside many of their compounds, so one that has been made can seem unstable, most of all where that element is among its competing phases.", "A non-collinear magnetic order, of which none was calculated, may be lower.", "r²SCAN can give a metal moments that are too large, or that the real one lacks, and can choose the wrong order.", "r²SCAN's large moments on Cr made several metals' volumes over 5% too large in our tests."], "caution": "The crystal's structure or ground state is in some doubt; see the notes after the results.", "values": {"band_gap_eV": 0.0}, "structure": {"cell": {"a": 8.239, "b": 5.117, "c": 9.193}, "sites": [["Zr", "4c", 0.1952, 0, 0], ["Zr", "4c", 0.3177, 0, 0.3322], ["Cr", "2a", 0, 0, 0.5028], ["Cr", "2b", 0.5, 0, 0.8359], ["Cr", "4c", 0.261, 0, 0.6645], ["Cr", "4d", 0, 0.2448, 0.254], ["Fe", "4e", 0.5, 0.2435, 0.0805]], "relaxed_in": "r²SCAN", "starting_structure": "a calculated one from the Materials Project"}, "ground_state": {"method": "r²SCAN", "program": "dft", "energy_above_hull_meV_per_atom": 129, "band_gap_eV": 0.0, "magnetic_order": "ferrimagnetic"}, "notes_on_the_results": {"notes": ["Neither spin has a gap at the Fermi level in HSE06.", "The remaining notes are on the crystal's structure and ground state.", "Another structure of this formula, one built by analogy with a form of Zr₂V₃Fe, in space group C2/m, lies 6 meV per atom below the crystal.", "In its magnetic order, a distortion strains the crystal by up to 1.4% and shifts atoms by up to 0.05 Å, which is averaged out in the structure that is given."]}, "run_times": {"this_property": ["HSE06 single point with band energies (12 atoms, 90 k-points, bands at 16 k-points, spin-polarised): 2.6 min on 16 vCPUs (AMD EPYC).", "HSE06 single point (12 atoms, 90 k-points, spin-polarised): 1.8 min on 16 vCPUs (AMD EPYC).", "Together these used 71 vCPU-minutes."]}}